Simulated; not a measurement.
{"defect": "a vacancy of Ge", "place": "8.0 Å into the Si₀.₂₅Ge₀.₇₅ from interface 1, relaxed Si₀.₂₅Ge₀.₇₅(001) under SiO₂", "stack": "SiO₂ on relaxed Si₀.₂₅Ge₀.₇₅(001)", "series": ["the vacancy at site 63 in a stack of SiO₂ on relaxed Si₀.₅Ge₀.₅(001), and in stacks of the same bonding, by the channel's share of Ge"], "model": "The clean cell has 212 atoms and is 11.2 × 11.2 Å in the plane. It repeats 18 Å of Si₀.₂₅Ge₀.₇₅ and 12 Å of amorphous SiO₂, with no vacuum. In the plane the Si₀.₂₅Ge₀.₇₅ has r²SCAN's lattice constant (a = 5.611 Å). The alloy is ordered, but its atoms that bond to the film's anions are all Si, and those that bear H are Ge. Its band edges are those of a 16-atom cell of another order, which in r²SCAN lay within 0.06 eV (about 10% of the gap) of the mean of six random 64-atom ones. The film is one small, fully bonded network of about 2.2 g/cm³, which stands in for the glass. The channel's atoms with one, two and three bonds to O number 5, 2 and 1 at interface 1, and 4, 3 and 2 at interface 2. The cell has the bonds of a model of SiO₂ on relaxed Si₀.₅Ge₀.₅(001). That is one of 48 networks that were annealed by switching bonds under a model of springs, with four H atoms on chosen sorts of site. The learned potential PET-MAD relaxed the lowest, and r²SCAN chose among eight for a low energy, a clean gap, a small field in the channel and a usual density. The cell was aged until 47 anneals and pushes with PET-MAD proposed nothing that r²SCAN put 0.01 eV lower. r²SCAN then relaxed its atoms and its period. A real interface has many local structures, and this is only one. The alloy's order has two planes of pure Ge and two of half Ge in turn, which a trend with depth will follow.", "method": "Plane-wave PAW DFT in our DFT code, with waves that fade out about a cutoff of 510 eV and end at 561, the one k-point (¼, ¼, ¼) and 0.01 eV of Gaussian smearing. The meta-GGA r²SCAN and the screened hybrid HSE06 each relaxed all the atoms, at a fixed lattice. The learned potential PET-MAD, which knows no charge, relaxed 64 starts near this site and proposed 24 forms. Rough neutral single points, and then the relaxed states' orbitals, suggested which charges could be stable with the Fermi level between about -0.2 and 1.2 eV on HSE06's scale below. No charge past ±4 was tried, nor past ±2 in a cell that differs from the clean one only by an O atom or an added H. r²SCAN relaxed the likeliest forms, and some that were built by rule, with the charge +4, +3, +2, +1, 0, −1, −2, −3 or −4. In each charge that it held, it also relaxed any new form among the lowest two that another learned potential found from those forms and 32 or more distortions. That search had two rounds, whose starts and forms are counted together, repeats included. The second had more and other distortions, and handed up to twice as many forms to r²SCAN. Forms in which two of the alloy's own unlike atoms had changed places were dropped, and the lowest were relaxed again with those changed back. HSE06 relaxed the lowest of them and further starts, with the charge +2, +1, 0, −1, −2, −3 or −4. Each charge's lowest state was then solved again, in every functional, with a free spin and a search for lower electronic states. A charge counts only if it stays at the defect. Its periodic images are removed by this study's own solution of Komsa and Pasquarello's model, with a Gaussian charge and a fitted dipole between layers of calculated permittivity, lined up at the far atoms. As a check, HSE06 relaxed each state again in a cell of twice the area, without that search. A layer's band edges are calculated apart, in the same functional on a k-mesh, and lined up by the potential at its inner atoms. They are the bulk material's, and lack a thin layer's confinement, though a monolayer's are those of the lone sheet. A crystal's have r²SCAN's shift from spin–orbit coupling, which nothing else has, and a glass's lie in the tails of its bands. No energy has vibrations or temperature.", "known_errors": "Against 10 measured levels of dangling bonds at Si and SiC under SiO₂, HSE06 was 0.58 eV off on average (28% of the gap). That failed our check, as it did no better between like cases than predicting no change. On Si its +1/0 levels were on average 0.31 eV too low (28%), and its 0/−1 levels 0.13 eV too high (12%). On SiC those of a C adatom over a second-layer C, which may not be the measured centre, were 2.01 eV too high (62%). Against 46 measured levels of main-group defects in bulk crystals, placed in the middle of such stacks' channels, HSE06 gave a value for 43, and was 0.13 eV off on average (7% of the gap). That missed our marks, but beat predicting no change between like cases. Against 24 measured levels of transition metals placed likewise, HSE06 was 0.18 eV off on average (13% of the gap). That passed our check. Against 9 measured levels in insulators, which are less surely assigned, HSE06 gave a value for 7, and was 0.54 eV off on average (8% of the insulator's calculated gap), mostly too low. That missed our marks, but beat predicting no change between like cases. Against 36 measured valence offsets at insulators, HSE06 was 0.73 eV off on average (36% of their size), mostly too low. That missed our marks, but beat predicting no change between like cases. HSE06's isotropic hyperfine couplings were a median of 22% from 9 measured ones. That missed our marks, but beat predicting no change between like cases. This stack's HSE06 barrier for electrons from Si₀.₂₅Ge₀.₇₅ into amorphous SiO₂, as a mean over its interfaces, is 0.81 eV (26%) under one laboratory's measurement. A 4×4 k-mesh moved r²SCAN's formation energies of seven defects by up to 0.03 eV (about 1%) in a stack on Si that is 12 Å wide, and a Si vacancy's by 0.18 eV (about 5%) in one of 11 Å. The search for forms had one round unless the method says two, and it can miss a lower one, above all in a glass. After one round, a harder search put some charge over 0.1 eV lower in r²SCAN in 18 of 70 random defects, by 0.55 eV on average (19% of those formation energies) and up to 1.3. After two, a third round did so in 8 of 50 others, by 0.47 eV on average (23% of those formation energies) and up to 1.0. A state with fewer than two unpaired electrons had our DFT code's light search for lower electronic states, and its standard one lowered none of 180 such states. In 139 defects, VASP's r²SCAN levels on the same structures differed by 0.02 eV on average (0.8% of the first layer's HSE06 gap).", "notes": ["A cell of twice the area moves HSE06's energy of charge +1 by +0.19 eV and −1 by +0.15 eV, so the values aren't converged to better than that.", "At a level outside the gap of Si₀.₂₅Ge₀.₇₅, one of the two charges would in time give its carrier to those bands. It stays at the defect here, since this thin cell's gap is wider or its own atoms hold it."], "conventions": "Edges, levels and orbitals count from each functional's own valence edge of Si₀.₂₅Ge₀.₇₅, where that layer comes nearest to the defect. A formation energy has the Fermi level there, and exchanges atoms with Ge. A solid element has its r²SCAN structure, a dense k-mesh, and no spin unless it's Cr, Mn, Fe, Co or Ni. Atoms keep their numbers in the clean stack. The near atoms' places count from the defect's centre, with z across the layers. Each is at its periodic image nearest that, so a bond may cross the cell's edge. An IAO charge is an atom's charge in our DFT code's intrinsic atomic orbitals. A distortion includes any shift of whole layers against each other, which so small a cell can exaggerate.", "the_site_in_the_clean_stack_in_HSE06": {"atoms": [{"atom": "Ge63", "bonds_angstrom": ["Si 2.409", "Ge 2.443", "Ge 2.448", "Ge 2.455"], "bond_angles_degrees": [108.0, 108.7, 109.6, 109.9, 110.0, 110.6], "iao_charge": -0.02}], "distances_between_its_neighbours_angstrom": [3.96, 3.97, 3.97, 3.98, 3.98, 4.03]}, "band_edges_eV": {"HSE06": {"Si₀.₂₅Ge₀.₇₅": {"valence": 0.0, "conduction": 0.83}, "amorphous SiO₂": {"valence": -4.37, "conduction": 3.1}}, "HISS": {"Si₀.₂₅Ge₀.₇₅": {"valence": 0.0, "conduction": 1.11}, "amorphous SiO₂": {"valence": -4.93, "conduction": 3.61}}, "TASK": {"Si₀.₂₅Ge₀.₇₅": {"valence": 0.0, "conduction": 0.82}, "amorphous SiO₂": {"valence": -4.11, "conduction": 4.38}}, "r²SCAN": {"Si₀.₂₅Ge₀.₇₅": {"valence": 0.0, "conduction": 0.48}, "amorphous SiO₂": {"valence": -3.74, "conduction": 2.63}}, "G₀W₀ from HSE06, in the bulk crystal, on HSE06's scale, with no like correction to the defect's levels": {"known_error": "G₀W₀'s edges aren't shown to be better than the hybrids'. It has no vertex terms or vibrations, its gap of Si is 1.41 eV, or 26% over the 1.12 measured at room temperature, and a start from r²SCAN made seven crystals' gaps 6 to 15% narrower.", "Si₀.₂₅Ge₀.₇₅": {"valence": -0.53, "conduction": 0.48}}}, "lowest held charges as the Fermi level rises through the gap of Si₀.₂₅Ge₀.₇₅": {"HSE06": ["0", "−1", "−2"], "HISS": ["+1", "0", "−1", "−2"], "TASK": ["0", "−1", "−2"], "r²SCAN": ["−1", "−2"]}, "charge_transition_levels": [{"charges": "+1/0", "eV": {"HSE06": -0.11, "HISS": 0.17, "TASK": -0.2, "r²SCAN": -0.26}, "against Si₀.₂₅Ge₀.₇₅": {"under the valence edge": ["HSE06", "TASK", "r²SCAN"], "in the gap": ["HISS"]}, "in_HSE06": {"both_charges_can_be_the_lowest": true, "from the edges of Si₀.₂₅Ge₀.₇₅, eV": {"over_valence": -0.11, "under_conduction": 0.94}, "from the edges of amorphous SiO₂, eV": {"over_valence": 4.26, "under_conduction": 3.21}, "at the fixed atoms of charge +1": {"vertical_level_eV": -0.01, "relaxation_energy_eV": 0.1}, "at the fixed atoms of charge 0": {"vertical_level_eV": -0.33, "relaxation_energy_eV": 0.22}, "eV in a cell of twice the area": -0.2}}, {"charges": "0/−1", "eV": {"HSE06": 0.12, "HISS": 0.27, "TASK": 0.01, "r²SCAN": 0.0}, "against Si₀.₂₅Ge₀.₇₅": {"in the gap": ["HSE06", "HISS", "TASK", "r²SCAN"]}, "in_HSE06": {"both_charges_can_be_the_lowest": true, "from the edges of Si₀.₂₅Ge₀.₇₅, eV": {"over_valence": 0.12, "under_conduction": 0.71}, "from the edges of amorphous SiO₂, eV": {"over_valence": 4.49, "under_conduction": 2.99}, "at the fixed atoms of charge 0": {"vertical_level_eV": 0.3, "relaxation_energy_eV": 0.18}, "at the fixed atoms of charge −1": {"vertical_level_eV": 0.01, "relaxation_energy_eV": 0.11}, "eV in a cell of twice the area": 0.17}}, {"charges": "−1/−2", "eV": {"HSE06": 0.49, "HISS": 0.78, "TASK": 0.47, "r²SCAN": 0.31}, "against Si₀.₂₅Ge₀.₇₅": {"in the gap": ["HSE06", "HISS", "TASK", "r²SCAN"]}, "in_HSE06": {"both_charges_can_be_the_lowest": true, "from the edges of Si₀.₂₅Ge₀.₇₅, eV": {"over_valence": 0.49, "under_conduction": 0.34}, "from the edges of amorphous SiO₂, eV": {"over_valence": 4.86, "under_conduction": 2.61}, "at the fixed atoms of charge −1": {"vertical_level_eV": 0.73, "relaxation_energy_eV": 0.24}, "at the fixed atoms of charge −2": {"vertical_level_eV": 0.33, "relaxation_energy_eV": 0.17}, "eV in a cell of twice the area": 0.47}}, {"charges": "−2/−3", "eV": {"HSE06": 0.92, "HISS": 1.16, "TASK": 0.95, "r²SCAN": 0.68}, "against Si₀.₂₅Ge₀.₇₅": {"over the conduction edge": ["HSE06", "HISS", "TASK", "r²SCAN"]}, "in_HSE06": {"both_charges_can_be_the_lowest": true, "from the edges of Si₀.₂₅Ge₀.₇₅, eV": {"over_valence": 0.92, "under_conduction": -0.09}, "from the edges of amorphous SiO₂, eV": {"over_valence": 5.29, "under_conduction": 2.18}, "at the fixed atoms of charge −2": {"vertical_level_eV": 1.1, "relaxation_energy_eV": 0.18}, "at the fixed atoms of charge −3": {"vertical_level_eV": 0.7, "relaxation_energy_eV": 0.22}, "eV in a cell of twice the area": 0.87}}, {"charges": "−3/−4", "eV": {"HSE06": 1.09, "HISS": 1.41, "TASK": 1.12, "r²SCAN": 0.89}, "against Si₀.₂₅Ge₀.₇₅": {"over the conduction edge": ["HSE06", "HISS", "TASK", "r²SCAN"]}, "in_HSE06": {"both_charges_can_be_the_lowest": true, "mass_weighted_distortion_angstrom_root_u": 2.8, "from the edges of Si₀.₂₅Ge₀.₇₅, eV": {"over_valence": 1.09, "under_conduction": -0.26}, "from the edges of amorphous SiO₂, eV": {"over_valence": 5.46, "under_conduction": 2.01}, "at the fixed atoms of charge −3": {"vertical_level_eV": 1.27, "relaxation_energy_eV": 0.18}, "at the fixed atoms of charge −4": {"vertical_level_eV": 1.0, "relaxation_energy_eV": 0.1}, "eV in a cell of twice the area": 1.09}}], "U = E(q+1) + E(q−1) − 2E(q), in eV, by q": {"+1": {"r²SCAN": 0.4}, "0": {"HSE06": 0.23, "HISS": 0.09, "TASK": 0.21, "r²SCAN": 0.26}, "−1": {"HSE06": 0.38, "HISS": 0.52, "TASK": 0.46, "r²SCAN": 0.31}, "−2": {"HSE06": 0.43, "HISS": 0.38, "TASK": 0.48, "r²SCAN": 0.37}, "−3": {"HSE06": 0.17, "HISS": 0.25, "TASK": 0.17, "r²SCAN": 0.21}}, "charge_states": [{"charge": "+1", "formation_energy_eV": {"HSE06": 3.61, "HISS": 3.95, "r²SCAN": 3.53}, "in_HSE06": {"net_spin_moment_mu_B": 1, "atoms": [{"atom": "Si66", "bonds_angstrom": {"Si58": 2.34, "Ge77": 2.395, "Ge76": 2.401}, "bond_angles_degrees": [107.2, 110.3, 111.4], "iao_charge": 0.01, "iao_charge_in_the_clean_stack": 0.06}, {"atom": "Ge52", "bonds_angstrom": {"Si60": 2.447, "Ge47": 2.472, "Ge44": 2.512}, "bond_angles_degrees": [103.3, 104.3, 108.2], "iao_charge": -0.01, "iao_charge_in_the_clean_stack": -0.02}, {"atom": "Ge71", "bonds_angstrom": {"Si64": 2.428, "Ge79": 2.51, "Ge80": 2.519}, "bond_angles_degrees": [102.4, 103.7, 106.9], "iao_charge": -0.04, "iao_charge_in_the_clean_stack": -0.02}, {"atom": "Ge53", "bonds_angstrom": {"Si62": 2.412, "Ge48": 2.436, "Ge45": 2.46}, "bond_angles_degrees": [111.7, 112.3, 112.7], "iao_charge": 0.06, "iao_charge_in_the_clean_stack": -0.02}], "distances_across_the_defect_angstrom": {"Ge52–Ge71": 3.34, "Ge71–Ge53": 3.78, "Si66–Ge52": 3.8, "Si66–Ge71": 3.84, "Ge52–Ge53": 3.91, "Si66–Ge53": 4.07}, "largest_move_of_a_host_atom_angstrom": {"within 5 Å": 0.33, "beyond": 0.12}, "hirshfeld_spins": {"Si66": 0.43, "Ge71": 0.13}, "hyperfine_couplings_MHz": [{"atom": "Si66", "isotope": "Si-29", "isotropic": -292.4, "principal_values": [-396.1, -241.4, -239.8]}, {"atom": "Ge71", "isotope": "Ge-73", "isotropic": -83.0, "principal_values": [-94.9, -77.8, -76.4]}, {"atom": "Si64", "isotope": "Si-29", "isotropic": -47.6, "principal_values": [-55.9, -44.1, -42.7]}, {"atom": "Ge65", "isotope": "Ge-73", "isotropic": -23.4, "principal_values": [-26.7, -22.1, -21.4]}], "localised_orbitals": [{"eV": -0.7, "spin": "up", "filling": 1.0, "share_on_the_near_atoms": 0.51, "largest_shares": {"Si66": 0.21, "Ge71": 0.09, "Si64": 0.04, "Si58": 0.03}}, {"eV": 0.02, "spin": "down", "filling": 0.0, "share_on_the_near_atoms": 0.6, "largest_shares": {"Ge71": 0.19, "Ge53": 0.11, "Si66": 0.06, "Ge79": 0.05}}, {"eV": 0.03, "spin": "up", "filling": 0.0, "share_on_the_near_atoms": 0.59, "largest_shares": {"Ge53": 0.14, "Ge71": 0.13, "Ge52": 0.07, "Si66": 0.04}}, {"eV": 0.23, "spin": "down", "filling": 0.0, "share_on_the_near_atoms": 0.61, "largest_shares": {"Ge53": 0.18, "Ge52": 0.15, "Si60": 0.05, "Ge71": 0.04}}], "included_correction_for_periodic_images_eV": 0.01, "near_atoms_angstrom": {"Ge71": [1.23, 1.36, 1.13], "Ge52": [-1.17, 1.4, -1.19], "Si66": [-1.44, -1.39, 1.37], "Ge53": [1.52, -1.43, -1.42], "Ge80": [2.68, -0.02, 2.65], "Ge44": [-2.66, 0.03, -2.68], "Ge77": [0.02, -2.67, 2.76], "Ge79": [-0.07, 2.77, 2.75], "Si60": [-2.72, 2.81, 0.07], "Ge45": [-0.03, -2.76, -2.78], "Si58": [-2.79, -2.77, 0.04], "Ge47": [0.06, 2.83, -2.79], "Ge76": [-2.8, -0.05, 2.82], "Si64": [2.8, 2.83, 0.0], "Si62": [2.87, -2.78, 0.06], "Ge48": [2.88, 0.06, -2.79], "Ge49": [-4.15, -1.38, -1.35]}}, "change of HSE06's formation energy in a cell of twice the area, eV": 0.19}, {"charge": "0", "formation_energy_eV": {"HSE06": 3.5, "HISS": 4.13, "r²SCAN": 3.28}, "in_HSE06": {"net_spin_moment_mu_B": 0, "atoms": [{"atom": "Si66", "bonds_angstrom": {"Si58": 2.34, "Ge77": 2.415, "Ge76": 2.471}, "bond_angles_degrees": [99.6, 103.5, 107.2], "iao_charge": -0.1, "iao_charge_in_the_clean_stack": 0.06}, {"atom": "Ge52", "bonds_angstrom": {"Si60": 2.464, "Ge47": 2.485, "Ge44": 2.566}, "bond_angles_degrees": [99.7, 100.7, 106.4], "iao_charge": 0.02, "iao_charge_in_the_clean_stack": -0.02}, {"atom": "Ge71", "bonds_angstrom": {"Si64": 2.419, "Ge79": 2.507, "Ge80": 2.57}, "bond_angles_degrees": [98.9, 100.2, 106.1], "iao_charge": -0.08, "iao_charge_in_the_clean_stack": -0.02}, {"atom": "Ge53", "bonds_angstrom": {"Si62": 2.424, "Ge45": 2.453, "Ge48": 2.49}, "bond_angles_degrees": [106.6, 108.0, 112.4], "iao_charge": 0.04, "iao_charge_in_the_clean_stack": -0.02}], "distances_across_the_defect_angstrom": {"Ge52–Ge71": 3.04, "Si66–Ge52": 3.51, "Si66–Ge53": 3.57, "Si66–Ge71": 3.66, "Ge71–Ge53": 3.68, "Ge52–Ge53": 3.73}, "largest_move_of_a_host_atom_angstrom": {"within 5 Å": 0.47, "beyond": 0.16}, "localised_orbitals": [{"eV": -0.34, "spin": "both", "filling": 1.0, "share_on_the_near_atoms": 0.53, "largest_shares": {"Si66": 0.17, "Ge71": 0.1, "Si64": 0.04, "Si58": 0.04}}, {"eV": 0.32, "spin": "both", "filling": 0.0, "share_on_the_near_atoms": 0.59, "largest_shares": {"Ge53": 0.23, "Si66": 0.1, "Ge48": 0.04, "Si62": 0.04}}, {"eV": 0.48, "spin": "both", "filling": 0.0, "share_on_the_near_atoms": 0.59, "largest_shares": {"Ge52": 0.19, "Ge71": 0.11, "Ge80": 0.06, "Ge44": 0.05}}], "included_correction_for_periodic_images_eV": -0.01, "near_atoms_angstrom": {"Ge52": [-1.07, 1.39, -1.07], "Ge71": [1.14, 1.42, 1.02], "Si66": [-1.27, -1.33, 1.14], "Ge53": [1.35, -1.45, -1.29], "Ge80": [2.63, 0.01, 2.58], "Ge44": [-2.61, 0.04, -2.62], "Ge77": [-0.01, -2.67, 2.71], "Ge76": [-2.7, -0.08, 2.71], "Ge48": [2.78, 0.02, -2.7], "Si60": [-2.71, 2.82, 0.08], "Si58": [-2.77, -2.77, 0.06], "Ge79": [-0.04, 2.8, 2.75], "Ge45": [-0.05, -2.8, -2.79], "Ge47": [0.05, 2.83, -2.76], "Si62": [2.84, -2.8, 0.06], "Si64": [2.81, 2.86, 0.03], "Ge49": [-4.14, -1.38, -1.34]}}, "change of HSE06's formation energy in a cell of twice the area, eV": 0.1, "higher_forms_without_the_electronic_search": {"HSE06": [{"eV_higher": 0.05, "net_spin_moment_mu_B": 2}], "r²SCAN": [{"eV_higher": 0.04, "net_spin_moment_mu_B": 2}]}}, {"charge": "−1", "formation_energy_eV": {"HSE06": 3.61, "HISS": 4.39, "r²SCAN": 3.28}, "in_HSE06": {"net_spin_moment_mu_B": 1, "atoms": [{"atom": "Si66", "bonds_angstrom": {"Si58": 2.356, "Ge76": 2.427, "Ge77": 2.483}, "bond_angles_degrees": [99.0, 102.1, 107.1], "iao_charge": -0.04, "iao_charge_in_the_clean_stack": 0.06}, {"atom": "Ge52", "bonds_angstrom": {"Si60": 2.487, "Ge44": 2.592, "Ge47": 2.646}, "bond_angles_degrees": [90.8, 96.5, 99.2], "iao_charge": 0.03, "iao_charge_in_the_clean_stack": -0.02}, {"atom": "Ge71", "bonds_angstrom": {"Si64": 2.421, "Ge79": 2.505, "Ge80": 2.532}, "bond_angles_degrees": [100.0, 100.1, 105.4], "iao_charge": -0.12, "iao_charge_in_the_clean_stack": -0.02}, {"atom": "Ge53", "bonds_angstrom": {"Si62": 2.416, "Ge48": 2.444, "Ge45": 2.462}, "bond_angles_degrees": [107.8, 109.5, 109.9], "iao_charge": -0.07, "iao_charge_in_the_clean_stack": -0.02}], "distances_across_the_defect_angstrom": {"Si66–Ge52": 2.92, "Ge52–Ge71": 2.95, "Ge52–Ge53": 3.59, "Si66–Ge71": 3.62, "Ge71–Ge53": 3.71, "Si66–Ge53": 3.8}, "largest_move_of_a_host_atom_angstrom": {"within 5 Å": 0.76, "beyond": 0.17}, "hirshfeld_spins": {"Ge53": 0.4}, "hyperfine_couplings_MHz": [{"atom": "Ge53", "isotope": "Ge-73", "isotropic": -139.4, "principal_values": [-181.7, -118.3, -118.1]}, {"atom": "Ge71", "isotope": "Ge-73", "isotropic": -30.0, "principal_values": [-32.1, -29.3, -28.4]}, {"atom": "Si66", "isotope": "Si-29", "isotropic": -20.2, "principal_values": [-23.3, -19.3, -18.0]}, {"atom": "Ge37", "isotope": "Ge-73", "isotropic": -14.4, "principal_values": [-18.9, -12.4, -12.0]}], "localised_orbitals": [{"eV": -0.15, "spin": "up", "filling": 1.0, "share_on_the_near_atoms": 0.53, "largest_shares": {"Si66": 0.12, "Ge71": 0.12, "Ge47": 0.06, "Ge44": 0.04}}, {"eV": -0.12, "spin": "down", "filling": 1.0, "share_on_the_near_atoms": 0.53, "largest_shares": {"Ge71": 0.12, "Si66": 0.12, "Ge47": 0.06, "Ge44": 0.04}}, {"eV": 0.01, "spin": "up", "filling": 1.0, "share_on_the_near_atoms": 0.49, "largest_shares": {"Ge53": 0.2, "Ge71": 0.04, "Ge37": 0.04, "Si62": 0.04}}, {"eV": 0.73, "spin": "down", "filling": 0.0, "share_on_the_near_atoms": 0.57, "largest_shares": {"Ge53": 0.16, "Ge71": 0.07, "Si66": 0.07, "Ge52": 0.05}}, {"eV": 0.81, "spin": "up", "filling": 0.0, "share_on_the_near_atoms": 0.57, "largest_shares": {"Ge52": 0.14, "Si66": 0.09, "Ge71": 0.07, "Ge47": 0.05}}, {"eV": 0.9, "spin": "down", "filling": 0.0, "share_on_the_near_atoms": 0.61, "largest_shares": {"Ge53": 0.17, "Ge52": 0.12, "Si60": 0.06, "Si66": 0.04}}], "included_correction_for_periodic_images_eV": 0.03, "near_atoms_angstrom": {"Ge52": [-1.1, 1.07, -0.81], "Ge71": [1.16, 1.39, 1.05], "Si66": [-1.43, -1.12, 1.1], "Ge53": [1.45, -1.4, -1.37], "Ge77": [-0.03, -2.52, 2.59], "Ge44": [-2.62, 0.01, -2.62], "Ge80": [2.66, 0.04, 2.59], "Ge47": [0.0, 2.65, -2.62], "Si60": [-2.69, 2.75, 0.11], "Si58": [-2.79, -2.73, 0.04], "Ge79": [-0.02, 2.81, 2.74], "Ge76": [-2.81, -0.03, 2.77], "Ge45": [0.01, -2.8, -2.79], "Si64": [2.81, 2.85, 0.04], "Ge48": [2.88, -0.01, -2.78], "Si62": [2.87, -2.79, -0.01], "Ge49": [-4.18, -1.41, -1.37]}}, "change of HSE06's formation energy in a cell of twice the area, eV": 0.15, "higher_forms_without_the_electronic_search": {"r²SCAN": [{"eV_higher": 0.11, "net_spin_moment_mu_B": 1}]}}, {"charge": "−2", "formation_energy_eV": {"HSE06": 4.11, "HISS": 5.18, "r²SCAN": 3.59}, "in_HSE06": {"net_spin_moment_mu_B": 0, "atoms": [{"atom": "Si66", "bonds_angstrom": {"Si58": 2.37, "Ge76": 2.42, "Ge77": 2.482}, "bond_angles_degrees": [99.9, 101.5, 107.8], "iao_charge": -0.01, "iao_charge_in_the_clean_stack": 0.06}, {"atom": "Ge52", "bonds_angstrom": {"Si60": 2.518, "Ge44": 2.643, "Ge47": 2.723}, "bond_angles_degrees": [86.2, 92.6, 96.2], "iao_charge": 0.07, "iao_charge_in_the_clean_stack": -0.02}, {"atom": "Ge71", "bonds_angstrom": {"Si64": 2.434, "Ge79": 2.487, "Ge80": 2.529}, "bond_angles_degrees": [99.2, 101.4, 106.3], "iao_charge": -0.1, "iao_charge_in_the_clean_stack": -0.02}, {"atom": "Ge53", "bonds_angstrom": {"Si62": 2.458, "Ge48": 2.463, "Ge45": 2.474}, "bond_angles_degrees": [99.5, 102.3, 103.1], "iao_charge": -0.22, "iao_charge_in_the_clean_stack": -0.02}], "distances_across_the_defect_angstrom": {"Si66–Ge52": 2.76, "Ge52–Ge71": 2.83, "Ge52–Ge53": 3.24, "Ge71–Ge53": 3.56, "Si66–Ge71": 3.6, "Si66–Ge53": 3.62}, "largest_move_of_a_host_atom_angstrom": {"within 5 Å": 0.93, "beyond": 0.2}, "localised_orbitals": [{"eV": 0.08, "spin": "both", "filling": 1.0, "share_on_the_near_atoms": 0.51, "largest_shares": {"Ge71": 0.1, "Si66": 0.1, "Ge47": 0.09, "Ge44": 0.06}}, {"eV": 0.35, "spin": "both", "filling": 1.0, "share_on_the_near_atoms": 0.55, "largest_shares": {"Ge53": 0.21, "Ge71": 0.04, "Ge45": 0.04, "Si62": 0.04}}, {"eV": 1.11, "spin": "both", "filling": 0.0, "share_on_the_near_atoms": 0.55, "largest_shares": {"Ge52": 0.13, "Si66": 0.07, "Ge71": 0.06, "Ge47": 0.05}}], "included_correction_for_periodic_images_eV": 0.11, "near_atoms_angstrom": {"Ge52": [-1.03, 0.97, -0.68], "Ge71": [1.12, 1.43, 1.09], "Si66": [-1.45, -1.09, 1.12], "Ge53": [1.27, -1.24, -1.27], "Ge77": [-0.03, -2.5, 2.57], "Ge44": [-2.58, 0.0, -2.59], "Ge47": [-0.01, 2.61, -2.6], "Ge80": [2.64, 0.05, 2.57], "Si60": [-2.65, 2.72, 0.12], "Si58": [-2.78, -2.72, 0.02], "Si62": [2.82, -2.74, -0.1], "Ge45": [0.09, -2.79, -2.79], "Ge48": [2.85, -0.09, -2.76], "Ge76": [-2.83, -0.02, 2.79], "Ge79": [-0.03, 2.85, 2.77], "Si64": [2.79, 2.84, 0.03], "Ge49": [-4.18, -1.4, -1.38]}}, "change of HSE06's formation energy in a cell of twice the area, eV": 0.13, "higher_forms_without_the_electronic_search": {"HSE06": [{"eV_higher": 0.12, "net_spin_moment_mu_B": 2}]}}, {"charge": "−3", "formation_energy_eV": {"HSE06": 5.03, "HISS": 6.34, "r²SCAN": 4.27}, "in_HSE06": {"net_spin_moment_mu_B": 1, "atoms": [{"atom": "Si66", "bonds_angstrom": {"Si58": 2.401, "Ge76": 2.434, "Ge77": 2.444}, "bond_angles_degrees": [98.8, 99.6, 100.2], "iao_charge": -0.12, "iao_charge_in_the_clean_stack": 0.06}, {"atom": "Ge52", "bonds_angstrom": {"Si60": 2.46, "Ge44": 2.499, "Ge47": 2.502}, "bond_angles_degrees": [100.8, 103.1, 103.6], "iao_charge": -0.03, "iao_charge_in_the_clean_stack": -0.02}, {"atom": "Ge71", "bonds_angstrom": {"Si64": 2.511, "Ge80": 2.534, "Ge79": 2.538}, "bond_angles_degrees": [94.5, 96.8, 97.8], "iao_charge": -0.15, "iao_charge_in_the_clean_stack": -0.02}, {"atom": "Ge53", "bonds_angstrom": {"Si62": 2.477, "Ge48": 2.483, "Ge45": 2.498}, "bond_angles_degrees": [99.3, 101.1, 101.9], "iao_charge": -0.15, "iao_charge_in_the_clean_stack": -0.02}], "distances_across_the_defect_angstrom": {"Ge52–Ge71": 3.15, "Si66–Ge71": 3.18, "Ge71–Ge53": 3.24, "Si66–Ge52": 3.3, "Si66–Ge53": 3.39, "Ge52–Ge53": 3.44}, "largest_move_of_a_host_atom_angstrom": {"within 5 Å": 0.58, "beyond": 0.1}, "hirshfeld_spins": {"Ge52": 0.27, "Ge53": 0.09, "Si60": 0.07, "Si62": 0.05}, "hyperfine_couplings_MHz": [{"atom": "Ge52", "isotope": "Ge-73", "isotropic": -225.1, "principal_values": [-251.5, -212.4, -211.2]}, {"atom": "Ge53", "isotope": "Ge-73", "isotropic": -58.4, "principal_values": [-66.1, -55.0, -54.1]}, {"atom": "Si60", "isotope": "Si-29", "isotropic": -26.4, "principal_values": [-45.1, -17.9, -16.1]}, {"atom": "Si62", "isotope": "Si-29", "isotropic": -21.8, "principal_values": [-37.2, -14.4, -13.8]}], "localised_orbitals": [{"eV": 0.48, "spin": "down", "filling": 1.0, "share_on_the_near_atoms": 0.57, "largest_shares": {"Si66": 0.16, "Ge71": 0.13, "Si64": 0.07, "Si58": 0.05}}, {"eV": 0.61, "spin": "up", "filling": 1.0, "share_on_the_near_atoms": 0.55, "largest_shares": {"Si66": 0.1, "Ge53": 0.09, "Ge71": 0.07, "Ge52": 0.06}}, {"eV": 0.71, "spin": "up", "filling": 1.0, "share_on_the_near_atoms": 0.56, "largest_shares": {"Ge52": 0.15, "Ge53": 0.12, "Si60": 0.05, "Si62": 0.05}}, {"eV": 0.71, "spin": "down", "filling": 1.0, "share_on_the_near_atoms": 0.56, "largest_shares": {"Ge53": 0.15, "Si66": 0.07, "Ge71": 0.06, "Ge79": 0.05}}, {"eV": 1.28, "spin": "down", "filling": 0.0, "share_on_the_near_atoms": 0.6, "largest_shares": {"Ge52": 0.22, "Ge53": 0.07, "Si60": 0.07, "Si62": 0.04}}], "included_correction_for_periodic_images_eV": 0.27, "near_atoms_angstrom": {"Ge71": [1.05, 1.14, 1.06], "Si66": [-1.21, -1.09, 1.16], "Ge53": [1.23, -1.18, -1.19], "Ge52": [-1.19, 1.27, -1.15], "Ge77": [-0.02, -2.6, 2.67], "Ge80": [2.7, 0.04, 2.63], "Si58": [-2.69, -2.66, 0.1], "Ge44": [-2.7, 0.04, -2.72], "Ge79": [0.01, 2.75, 2.72], "Si64": [2.73, 2.75, 0.1], "Ge45": [0.05, -2.73, -2.75], "Si60": [-2.7, 2.79, 0.04], "Ge76": [-2.74, -0.08, 2.76], "Si62": [2.81, -2.72, -0.04], "Ge47": [0.0, 2.78, -2.75], "Ge48": [2.82, -0.06, -2.73], "Ge49": [-4.14, -1.39, -1.34]}}, "change of HSE06's formation energy in a cell of twice the area, eV": 0.07}, {"charge": "−4", "formation_energy_eV": {"HSE06": 6.12, "HISS": 7.75, "r²SCAN": 5.16}, "in_HSE06": {"net_spin_moment_mu_B": 0, "atoms": [{"atom": "Si66", "bonds_angstrom": {"Si58": 2.415, "Ge77": 2.443, "Ge76": 2.45}, "bond_angles_degrees": [98.2, 98.5, 99.4], "iao_charge": -0.09, "iao_charge_in_the_clean_stack": 0.06}, {"atom": "Ge52", "bonds_angstrom": {"Si60": 2.445, "Ge47": 2.516, "Ge44": 2.517}, "bond_angles_degrees": [96.1, 99.1, 99.8], "iao_charge": -0.15, "iao_charge_in_the_clean_stack": -0.02}, {"atom": "Ge71", "bonds_angstrom": {"Si64": 2.54, "Ge80": 2.543, "Ge79": 2.562}, "bond_angles_degrees": [93.1, 94.2, 96.7], "iao_charge": -0.11, "iao_charge_in_the_clean_stack": -0.02}, {"atom": "Ge53", "bonds_angstrom": {"Si62": 2.447, "Ge48": 2.505, "Ge45": 2.522}, "bond_angles_degrees": [97.9, 99.1, 102.0], "iao_charge": -0.15, "iao_charge_in_the_clean_stack": -0.02}], "distances_across_the_defect_angstrom": {"Ge52–Ge71": 3.02, "Si66–Ge71": 3.06, "Ge71–Ge53": 3.08, "Si66–Ge52": 3.19, "Si66–Ge53": 3.25, "Ge52–Ge53": 3.42}, "largest_move_of_a_host_atom_angstrom": {"within 5 Å": 0.65, "beyond": 0.1}, "localised_orbitals": [{"eV": 0.67, "spin": "both", "filling": 1.0, "share_on_the_near_atoms": 0.55, "largest_shares": {"Si66": 0.15, "Ge71": 0.12, "Si64": 0.07, "Si58": 0.05}}, {"eV": 0.92, "spin": "both", "filling": 1.0, "share_on_the_near_atoms": 0.54, "largest_shares": {"Ge53": 0.11, "Si66": 0.07, "Ge71": 0.07, "Ge79": 0.05}}, {"eV": 1.03, "spin": "both", "filling": 1.0, "share_on_the_near_atoms": 0.57, "largest_shares": {"Ge52": 0.17, "Ge53": 0.09, "Si60": 0.07, "Si62": 0.05}}], "included_correction_for_periodic_images_eV": 0.47, "near_atoms_angstrom": {"Ge71": [1.03, 1.06, 1.02], "Si66": [-1.14, -1.09, 1.13], "Ge52": [-1.15, 1.24, -1.06], "Ge53": [1.24, -1.2, -1.07], "Ge77": [-0.01, -2.61, 2.66], "Si58": [-2.67, -2.64, 0.09], "Ge80": [2.72, 0.04, 2.62], "Ge44": [-2.69, 0.11, -2.7], "Ge79": [0.01, 2.72, 2.67], "Ge45": [0.06, -2.7, -2.72], "Ge76": [-2.71, -0.07, 2.72], "Si64": [2.71, 2.73, 0.09], "Ge48": [2.78, -0.06, -2.69], "Ge47": [-0.07, 2.78, -2.73], "Si60": [-2.72, 2.81, -0.03], "Si62": [2.84, -2.74, -0.04], "Ge49": [-4.13, -1.37, -1.35]}}, "change of HSE06's formation energy in a cell of twice the area, eV": 0.07}], "HSE06's levels beyond that range, without the electronic search, eV": {"+2/+1": -0.52}, "charges_tried_and_not_held": {"r²SCAN": {"+4": "a hole lay in the stack's own filled states, wholly or in part", "+3": "a hole lay in the stack's own filled states, wholly or in part"}}, "agreement_of_the_functionals": {"formation_energies_of_one_sign": "6 of 6"}, "run_times": ["r²SCAN relaxation in our DFT code (212 atoms): 55 s on 16 vCPUs (AMD EPYC).", "search of the defect's forms with the learned potential PET-MAD, 2 runs (211 atoms): 223 to 282 s each on 16 vCPUs (AMD EPYC).", "r²SCAN single point with a search for lower states in our DFT code (212 atoms): 140 s on 16 vCPUs (AMD EPYC).", "r²SCAN rough single points on the proposed forms in our DFT code, 3 runs (211 atoms): 148 to 181 s each on 16 vCPUs (AMD EPYC 9755).", "r²SCAN relaxation in our DFT code, 67 runs (211 atoms): 11 to 34 s each on one H100.", "relaxations with a learned potential, and not DFT, 14 runs (211 atoms): 4 to 10 s each on one shared H100.", "r²SCAN single point with a search for lower states in our DFT code, 12 runs (211 atoms): 12 to 40 s each on one H100.", "HSE06 relaxation in our DFT code (212 atoms): 328 s on 16 vCPUs (AMD EPYC).", "HSE06 single point with a search for lower states in our DFT code (212 atoms): 38 s on one H200.", "HSE06 relaxation in our DFT code, 29 runs (211 to 423 atoms): 17 to 125 s each on one H100.", "HSE06 single point with a search for lower states in our DFT code, 22 runs (211 atoms): 37 to 173 s each on one H100.", "HISS single point with a search for lower states in our DFT code, 7 runs (211 to 212 atoms): 51 to 167 s each on one H100.", "TASK single point with a search for lower states in our DFT code, 6 runs (211 atoms): 12 to 19 s each on one H100.", "TASK single point with a search for lower states in our DFT code (212 atoms): 139 s on 16 vCPUs (AMD EPYC).", "HSE06 relaxation in our DFT code (424 atoms): 44 s on one H200."]}